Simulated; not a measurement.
{"formula": "Bi4In2S9", "space_group": "P-3c1", "property": "point defect", "of": {"defect": "Yb on Bi's site", "site": ["Bi", "4d", "1/3", "2/3", 0.02]}, "method": {"name": "r²SCAN+rVV10 supercell at one k-point, searched from several starting structures in PBEsol, corrected for its size, and set against HSE06's band edges", "program": "VASP 6.6.1, with our DFT code for the band edges and the permittivity, and pydefect 0.10.1 for the correction", "known_error": "Levels of a 4f shell weren't checked against measurement, but in r²SCAN Eu's lay 1.1 and 2.9 eV nearer the valence band, in two crystals, than an empirical model of spectra puts them; formation energies were 0.5 eV off for Schottky and Frenkel pairs, nearly all in halides, and a like calculation of neutral oxygen vacancies was 0.8 eV off."}, "notes": ["Only the nearest neighbours are listed, so longer bonds may be left out.", "The remaining notes are on the crystal's structure and ground state.", "The ground state's band edges weren't searched for again with spin–orbit coupling, so its gap with that may be too wide. The ground state's two gaps alone don't show whether spin–orbit coupling has inverted the bands.", "Without spin–orbit coupling, the gap in r²SCAN+rVV10 of a compound of Pb, Bi or Po can be far wider than the real one, as it is in PbTe and Bi₂Te₃.", "With spin–orbit coupling a gap in r²SCAN+rVV10 is usually too narrow, unless the bands are inverted, so it needn't be nearer the real one than the gap without."], "caution": "Some of these results are doubtful; see the notes after them.", "structure": {"cell": {"a": 6.896, "c": 18.559}, "sites": [["Bi", "4d", "1/3", "2/3", 0.02], ["Bi", "4d", "1/3", "2/3", 0.3137], ["In", "4c", 0, 0, 0.1509], ["S", "6f", 0.2833, 0, 0.25], ["S", "12g", 0.0316, 0.348, 0.9142]], "relaxed_in": "r²SCAN+rVV10", "starting_structure": "a calculated one from the Alexandria database"}, "values": {"stable_charges": null, "transition_levels": null, "formation_energy_with_fermi_level_at_valence_band_top_eV": null, "formation_energy_with_fermi_level_in_mid_gap_eV": null}, "ground_state": {"method": "r²SCAN+rVV10", "program": "our DFT code", "energy_above_hull_meV_per_atom": 69, "magnetic_order": "none"}, "notes_on_the_results": {"notes": ["Charges from +1 to −1 were calculated, in a supercell of 90 atoms whose images lie 11.9 Å apart. There, at one mean-value k-point, away from Γ, VASP relaxed nine defect structures with PBEsol, and then, with r²SCAN+rVV10, the best at each charge that the defect held. A relaxation stops, often at its first step in the second functional, once it is predicted to gain under 4 meV more in the first or 8 meV in the second, and that gain is counted. One that runs out of steps may have up to 50 meV left. The size correction (after Kumagai and Oba) uses a static permittivity of 36 to 42 by axis. Of two sites it is on the one that is lowest at a charge of −1, by 0.04 eV in PBEsol. Its other charges were started only there, and on another site its levels may differ.", "The band edges are HSE06's, by our DFT code, 1.3 eV apart. Aligned by the mean electrostatic potential, HSE06's valence-band top lies 0.22 eV below r²SCAN+rVV10's, and its conduction-band bottom 0.08 eV above r²SCAN+rVV10's, whose gap is 0.96 eV with the supercell's settings. These values leave out spin–orbit coupling, which narrows the ground state's gap by 0.34 eV. Unless it is said below, a deep level stays put while those edges move, so its depth changes by that edge's shift.", "The defect's levels aren't settled, since at a charge of +1 and 0 a run didn't finish or didn't settle.", "The study goes on without counting those runs of the defect, so none of the numbers below is settled. That leaves no calculated state at a charge of +1, though one there may be stable. It may lie far lower, so any formation energy below may be far too high, and any charge beyond those that were calculated is a guess. As the Fermi level rises through the gap, the defect's charge goes from 0 to −1. (0/−1) lies 0.79 eV above the valence-band top and 0.47 eV below the conduction-band bottom. A missing state could only deepen the acceptor level.", "At a charge of −1, it has 6 S at 2.72 to 2.85 Å, where Bi had 6 S at 2.75 to 2.90 Å. At a charge of 0, with one unpaired electron and 68% of the atoms' spin on one Yb, it has 6 S at 2.69 to 2.81 Å, where Bi had 6 S at 2.75 to 2.90 Å.", "Formation energy, not settled: −0.03 eV with the Fermi level in mid-gap (−0.03 eV at the valence-band top and −0.51 eV at the conduction-band bottom), under the conditions of growth that favour the defect most, with chemical potentials, counted from the elements at 0 K, of −5.32 eV for Yb and −1.13 eV for Bi, in equilibrium with elemental S, solid Bi₂S₃ from the Materials Project and solid Yb₃S₄ (structure by analogy). Where the energy is below zero, the defect would form until it had moved the Fermi level. These energies put the crystal 69 meV per atom above its competing phases of other formulas, so it is taken as level with them, which narrows the chemical potentials' range or fixes them.", "At a charge of −1 the defect can capture a hole from the valence-band top, which frees 0.79 eV. Its luminescence isn't settled, since its levels aren't, so these numbers are only for information. The atoms then move, by 1.4 amu^½ Å in mass-weighted distance, and give 0.14 eV to phonons, so the emission peaks at 0.65 eV. Of that relaxation, 0.07 eV is the correction for the cell's size, mostly for the ions' polarisation beyond it. The motion and its forces are only those within the cell. They relax too little within the cell for the phonons' energy to be told from noise, but by a classical estimate the band is 0.20 eV wide at half its height at 300 K. As it came, that energy is 27 meV, for a Huang–Rhys factor of 5.1, which is only for information. The two states' parabolas cross 0.76 eV up, which is the classical barrier to capture without light. Any error in HSE06's gap passes into these energies.", "At a charge of +1, 0 and −1 at least one starting structure didn't settle, or rearranged the whole cell, and is left out. Where Yb has a partly filled d or f shell, its levels are less sure, since r²SCAN misplaces such a shell. Spin–orbit coupling is left out, though it is strong in the f shell of Yb. Not every starting structure settled in the search for a distortion that traps a hole at a charge of −1, so a lower state at a charge of 0 may have been missed."]}, "run_times": {"this_property": ["Our DFT code, r²SCAN single point (30 atoms, 36 k-points): 43 s on 4 vCPUs (Intel Xeon Platinum 8259CL).", "Our DFT code, r²SCAN single point (30 atoms, 72 k-points): 13 s on 16 vCPUs (AMD EPYC).", "Our DFT code, r²SCAN single point with band energies, 2 runs (30 atoms, 36 k-points): 11 s (bands at 4 k-points) and 26 s (bands at 48 k-points) on 16 vCPUs (AMD EPYC).", "Our DFT code, HSE06 single point (30 atoms, 36 k-points): 3.1 min on 32 vCPUs (AMD EPYC).", "Our DFT code, r²SCAN single point with band energies (30 atoms, 36 k-points, bands at 4 k-points): 18 s on 4 vCPUs (AMD EPYC 9R45).", "Our DFT code, r²SCAN DFPT Γ-point phonons, permittivity and Born charges with their ground state (30 atoms, 36 k-points, further k-points of its own for the field's response): 11 s on one H100 GPU.", "pydefect, finite-size charge corrections, 4 runs: 2 to 3 s each on 4 vCPUs, summing to 9 s.", "Its runs, timed or not, include those on the perfect crystal, and any on an element, but not those behind its hull of competing phases."]}}